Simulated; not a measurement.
{"formula": "Pd2AgBi", "space_group": "Fm-3m", "property": "plasma frequency and Fermi velocity", "method": {"name": "r²SCAN", "program": "The DFT code and BoltzTraP2 26.3.1", "known_error": "In our tests on 28 metals, its plasma frequencies missed the measured ones by 13% in the median and were mostly too high, most of all in the magnets Fe and FeSn, at 1.7 and 2.6 times the measured."}, "notes": ["BoltzTraP2 interpolated the bands from 104 irreducible k-points. The sums over the Fermi surface are at 300 K, without spin–orbit coupling. The plasma frequency is Drude's, unscreened. All electrons are taken to have one mean free path λ, which isn't calculated. Correlations that make electrons heavier are left out."], "structure": {"cell": {"a": 6.626}, "sites": [["Pd", "8c", 0.25, 0.25, 0.25], ["Ag", "4a", 0, 0, 0], ["Bi", "4b", 0.5, 0.5, 0.5]], "relaxed_in": "r²SCAN", "starting_structure": "a calculated one from the Materials Project"}, "values": {"plasma_frequency_eV": 5.92, "rms_fermi_velocity_1e5_m_per_s": 8.43, "resistivity_times_mean_free_path_1e-16_ohm_m2": 11.9}, "ground_state": {"method": "r²SCAN", "program": "dft", "energy_above_hull_meV_per_atom": 17, "magnetic_order": "none"}, "notes_on_the_results": {"notes": ["On their own k-mesh, these sums have 0.34 states per eV and atom at the Fermi level."]}, "run_times": {"this_property": ["r²SCAN single point with band energies, 3 runs (4 atoms, 9×9×9 k-mesh): from 7 s (bands at 45 k-points) to 13 s (bands at 320 k-points) on 4 vCPUs (AMD EPYC), summing to 28 s.", "BoltzTraP2, band interpolation and Boltzmann transport, 2 runs (4 atoms, 2 bands): 12 s (45 irreducible k-points) and 15 s (104 irreducible k-points) on 4 vCPUs (AMD EPYC).", "Together these used 3.7 vCPU-minutes."]}}